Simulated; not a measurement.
{"formula": "Ba6Bi2AsP", "space_group": "P2_1/c", "property": "effective masses", "method": {"name": "r²SCAN+rVV10 without spin–orbit coupling or phonons, as the bare bands' conductivity masses, averaged over each edge's carriers at 300 K", "program": "The DFT code and BoltzTraP2 26.3.1", "known_error": "Without spin–orbit coupling, masses in compounds of Tl, Pb, Bi, Po or At can be far off, and in our tests on two lead chalcogenides were about four times the measured ones or more."}, "notes": ["A carrier's mass is the harmonic mean over directions.", "The distance to the next band is the least at one k-point, among the states within 0.1 eV of the edge.", "Spin–orbit coupling on its heavy atoms can change the masses markedly."], "caution": "The crystal's structure or ground state is in some doubt; see the notes after the results.", "values": {"electron_mass_mₑ": 0.23, "electron_masses_by_direction_mₑ": {"along b": 0.21, "at 4° from a": 0.22, "at 4° from the normal to the ab plane": 0.27}, "electron_density_of_states_mass_mₑ": 0.21, "effective_density_of_conduction_states_at_300_K_per_cm3": 2.5e+18, "conduction_bottom_at": "Γ", "distance_to_the_next_conduction_band_eV": 0.5, "hole_mass_mₑ": 1.9, "hole_masses_by_direction_mₑ": {"along b": 1.6, "at 11° from c": 2.0, "at 11° from the normal to the bc plane": 2.1}, "hole_density_of_states_mass_mₑ": 2.9, "effective_density_of_valence_states_at_300_K_per_cm3": 1.2e+20, "valence_top_at": "Γ", "distance_to_the_next_valence_band_eV": 0.0}, "structure": {"cell": {"a": 8.282, "b": 8.9, "c": 14.516, "beta": 124.81}, "sites": [["Ba", "4e", 0.1312, 0.1903, 0.4405], ["Ba", "4e", 0.2542, 0.6947, 0.4398], ["Ba", "4e", 0.3713, 0.052, 0.2525], ["Bi", "4e", 0.2246, 0.0753, 0.75], ["As", "2a", 0, 0, 0], ["P", "2d", 0.5, 0, 0.5]], "relaxed_in": "r²SCAN+rVV10", "starting_structure": "a calculated one from the Alexandria database"}, "ground_state": {"method": "r²SCAN+rVV10", "program": "dft", "energy_above_hull_meV_per_atom": 13, "magnetic_order": "none"}, "notes_on_the_results": {"notes": ["The remaining notes are on the crystal's structure and ground state.", "Spin–orbit coupling narrows the gap in r²SCAN+rVV10 little, if at all. In our tests on such compounds of Pb, Bi or Po, that gap was typically 20 to 30% narrower than HSE06's, which may itself be too wide."]}, "run_times": {"this_property": ["r²SCAN+rVV10 single point with band energies, 6 runs (20 atoms, 36 k-points): from 21 s (bands at 25 k-points) to 99 s (bands at 320 k-points) on 16 vCPUs (AMD EPYC), summing to 5.9 min.", "BoltzTraP2, band interpolation and Boltzmann transport (20 atoms, 12 bands, 651 irreducible k-points): 14 s on 4 vCPUs (AMD EPYC).", "Together these used 95 vCPU-minutes."]}}